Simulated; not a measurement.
{"formula": "Ag2Zn3Ga3", "space_group": "C2/m", "property": "optical response and colour of a metal", "method": {"name": "r²SCAN", "program": "dft", "known_error": "In our tests on 21 metals, its reflectance near 633 nm missed the measured one by 4 percentage points in the median, but by 19 to 28 in copper, TiN and AuAl₂, and in an earlier test by 38 in VN."}, "notes": ["The spectrum is that of independent particles, without local fields or spin–orbit coupling. The free electrons' damping isn't calculated, but taken as 0.1 eV. The transitions between bands are smeared by 0.1 eV, and their lifetimes, which would smooth peaks and dips, are left out.", "A reflectance is a flat surface's at normal incidence, and the colour is that of its mirror reflection in daylight. They and ε are means over polarisations. The film is free-standing and has that mean ε, and the sunlight is AM1.5G. The sphere is far smaller than the wavelength, and a value for a range is a mean over photon energy. The dip is the lowest clear local minimum from 390 to 750 nm, and its place is only rough.", "r²SCAN puts the filled d bands of Ag too high, so any transitions from them begin too low, in a true metal by some tenths of an eV.", "The lowest plasmon is taken as the first energy at which ε₁ rises through zero with an ε₂ under 2, or under 5 if that zero is sharp. The strongest peak of energy loss can lie far higher. Over 8 eV ε₁ often grazes zero, so the plasmon can be many eV wide, and another zero could have counted. Its energy hasn't been tested against measurement."], "values": {"unscreened_plasma_energy_of_free_electrons_eV": 6.96, "least_unscreened_plasma_energy_over_polarisations_eV": 5.48, "polarisation_of_plasmon_and_onset": "in the direction in which the crystal conducts best", "lowest_plasmon_eV": 12.12, "interband_onset_eV": null, "reflectance_percent": {"450 nm": 80, "550 nm": 76, "633 nm": 73, "650 nm": 73}, "permittivity_at_633_nm": {"ε1": -16, "ε2": 33}, "dip_in_reflectance": {"wavelength_nm": 650, "reflectance_percent": 73}, "interband_ε2": {"0.5 eV": 138, "0.75 eV": 69, "1 eV": 42, "1.25 eV": 33, "1.5 eV": 37, "2 eV": 33, "3 eV": 12, "5 eV": 2.5}, "plasmonic_quality_−ε1/ε2_at_633_nm": 0.48, "colour_CIELAB": {"L*": 90, "a*": -1, "b*": -3, "C*": 3}, "sunlight_absorbed_by_an_opaque_piece_percent": 22, "daylight_through_a_10_nm_film_percent": 11, "width_of_hyperbolic_range_eV": 0.0, "absorption_of_a_small_sphere_in_water_um2_per_um3": {"400 to 700 nm": 6.6, "700 to 1350 nm": 2.6}, "mean_interband_ε2_from_800_to_2500_nm": 55}, "structure": {"cell": {"a": 11.684, "b": 4.741, "c": 5.309, "beta": 116.03}, "sites": [["Ag", "4i", 0.2482, 0, 0.1958], ["Zn", "2a", 0, 0, 0], ["Zn", "4i", 0.1217, 0, 0.5868], ["Ga", "2d", 0, 0.5, 0.5], ["Ga", "4i", 0.3752, 0, 0.8385]], "relaxed_in": "r²SCAN", "starting_structure": "a calculated one from the Alexandria database"}, "ground_state": {"method": "r²SCAN", "program": "dft", "energy_above_hull_meV_per_atom": 92, "magnetic_order": "none"}, "notes_on_the_results": {"notes": ["The free electrons' plasma energy is 6.96 eV (8.0 at 5° from c, 7.1 along b and 5.5 nearly perpendicular to the bc plane). The plasmon is given for light polarised in the direction in which the crystal conducts best. With the transitions between bands, the lowest plasmon lies at 12.12 eV, where that polarisation's ε₁ rises through zero and ε₂, with the free electrons' part, is 0.80.", "For light polarised in the direction in which the crystal conducts best, the ε₂ of the transitions between bands is already over 1 at 0.3 eV, the lowest energy that is looked at, so no onset is given. A clear window, in which it stays under 1 just above the plasmon, is looked for only where the plasmon lies under 5 eV.", "At 633 nm, by axis, ε is −31 + 23i along b, −15 + 34i at 3° from c and −1.2 + 42i nearly perpendicular to the bc plane. Depending on the polarisation, the reflectance runs from 65 to 82%, a contrast of 17 points.", "The absorption of a small sphere of it in water has no strong, clear peak between 0.5 and 5 eV, but rises to 137 μm² per μm³ by 5 eV. The sphere's plasmon needs ε₁ near −3.5 and a small ε₂.", "From 1.17 eV to 1.87 eV, ε₁ is negative for one polarisation and positive for another. But to count as hyperbolic it has to be larger in size than ε₂ in both, and no such range is 0.05 eV wide. Within that stretch it comes nearest at 1.36 eV, where ε is −56 + 44i along b and 12 + 37i perpendicular to the bc plane."]}, "run_times": {"this_property": ["r²SCAN single point with independent-particle optics (8 atoms, 432 k-points, 99 bands, k·p interpolation between the k-points): 1.8 min on 4 vCPUs (AMD EPYC)."]}}